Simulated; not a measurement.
{"material": "amorphous Sn₆₇Si₂₅W₈ oxide", "nominal_atomic_percent": {"O": 67.53, "Si": 8.12, "Sn": 21.75, "W": 2.6}, "how_its_cells_were_made": "The learned potential PET-MAD-S 1.6 cooled 6 melts of about 101 atoms (starting temperature 3400 to 3800 K) at 76 to 83 K/ps, with its pressure corrected to DFT's, to 45% of their starting temperature, and then to 300 K in a few ps. VASP, in r²SCAN+rVV10 without spin, then relaxed each glass's atoms and volume at 0 K. Springs kept the hot anions from pairing. So fast a quench leaves more disorder than a real glass has, and the composition may really crystallise or unmix.", "cell": "Number 1 of 6. One cell's values scatter about the glass's.", "atoms_in_the_cell": {"O": 69, "Si": 8, "Sn": 22, "W": 3}, "structure": {"method": "A learned potential's quench, last relaxed in r²SCAN+rVV10 by our DFT code.", "cubic_cell_side_angstrom": 11.026, "positions_angstrom": {"O": [[3.88, 3.16, 6.72], [9.41, 6.15, 3.17], [0.88, 7.17, 3.55], [7.64, 8.27, 3.02], [6.81, 4.51, 2.01], [1.04, 9.18, 6.48], [5.02, 0.17, 7.84], [10.71, 5.85, 5.52], [2.47, 3.27, 2.43], [0.76, 3.19, 6.09], [0.02, 1.79, 3.54], [0.27, 1.56, 0.87], [8.85, 10.23, 9.15], [4.85, 6.72, 4.23], [7.42, 10.49, 6.92], [2.72, 5.02, 4.59], [4.57, 3.57, 0.75], [10.94, 2.78, 8.89], [6.82, 3.36, 9.84], [9.15, 7.71, 9.83], [3.95, 10.15, 5.62], [5.81, 8.47, 6.51], [5.74, 0.92, 10.71], [1.83, 3.79, 10.8], [0.22, 6.04, 0.81], [7.91, 6.73, 0.98], [2.73, 7.59, 5.62], [2.83, 1.71, 4.53], [5.31, 7.6, 1.47], [5.0, 2.57, 3.09], [2.98, 7.5, 0.06], [3.94, 6.94, 7.99], [3.16, 8.16, 2.79], [8.16, 1.44, 8.32], [3.2, 5.87, 2.07], [9.97, 10.83, 6.75], [9.66, 8.31, 7.19], [4.06, 9.96, 0.14], [7.72, 6.45, 5.09], [9.34, 3.24, 2.1], [9.6, 10.7, 2.4], [1.83, 5.64, 7.41], [3.24, 1.9, 9.38], [8.81, 1.58, 0.03], [0.85, 9.14, 0.87], [4.15, 4.55, 9.29], [7.5, 9.76, 0.71], [8.98, 4.01, 7.49], [7.89, 6.56, 7.82], [10.12, 9.15, 4.65], [1.84, 0.77, 6.89], [5.6, 10.85, 2.17], [7.99, 1.38, 2.92], [3.59, 1.24, 1.24], [6.28, 3.78, 4.96], [5.79, 5.42, 7.05], [3.1, 9.31, 8.55], [8.81, 3.88, 4.82], [9.09, 4.56, 10.51], [1.55, 0.09, 9.78], [10.51, 6.1, 8.36], [1.0, 8.14, 9.37], [6.53, 9.82, 4.5], [9.81, 8.2, 1.68], [0.48, 4.64, 3.18], [6.24, 8.81, 9.32], [5.83, 1.06, 5.41], [1.55, 10.35, 3.48], [6.25, 6.26, 10.11]], "Si": [[10.82, 5.96, 3.94], [10.44, 9.33, 6.22], [9.31, 7.17, 8.29], [3.92, 2.69, 1.92], [3.72, 7.35, 1.46], [8.67, 7.24, 2.3], [4.76, 0.17, 0.87], [8.71, 11.02, 7.74]], "Sn": [[7.45, 10.42, 2.76], [5.96, 7.16, 8.18], [3.78, 4.97, 7.47], [6.47, 7.82, 4.7], [6.6, 8.02, 0.05], [7.64, 0.2, 10.34], [4.88, 2.9, 9.97], [10.98, 4.64, 7.12], [1.61, 4.83, 1.37], [7.29, 4.88, 0.16], [1.24, 2.05, 10.19], [7.61, 4.83, 6.19], [10.8, 7.64, 10.9], [2.08, 7.72, 7.64], [4.65, 2.62, 5.02], [0.13, 9.15, 2.89], [8.96, 3.0, 9.33], [7.59, 3.38, 3.38], [3.04, 0.24, 8.29], [2.32, 9.3, 10.5], [1.41, 3.17, 4.28], [2.15, 10.87, 5.21]], "W": [[3.04, 6.76, 4.11], [5.67, 10.5, 6.28], [9.97, 1.58, 2.11]]}}, "density": {"method": "The volume that VASP's r²SCAN+rVV10 gave after the learned potential's quench.", "known_error": "It was 4% from the measured density (root mean square) in 45 oxide glasses and dense films.", "g_per_cm3": 5.56}, "thermal_conductivity": {"method": "Calculated by the harmonic theory of Allen and Feldman, in r²SCAN+rVV10 without spin, by our plane-wave PAW DFT code. That relaxed the cell's atoms again at its volume, to 0.003 eV/Å, and found its force constants by perturbation theory, at 500 eV and Γ. They were interpolated to 4×4×4 wavevectors, with the long-ranged forces of the Born charges. A mode's diffusivity sums its couplings to the others by the heat flux, and we gave that sum's delta function a Gaussian's standard deviation of 1.2 meV, which is four spacings of the lower half of the modes. The modes have Bose–Einstein statistics, and the structure is frozen at every temperature. Anharmonicity, the long free paths of sound waves, any electrons' heat and a film's interfaces are left out.", "known_error": "It usually reads low, and it failed its check on films. For about 55 bulk oxide glasses at room temperature, it gave a median 0.8 of the measured value, and 0.65 to 1.1 for eight in ten. About a quarter of those were measured as diffusivities, which we multiplied by our own heat capacities. For 19 oxide and nitride films the median was 0.8 too, but that range was 0.5 to 1.6, and it predicted the changes between one laboratory's films no better than assuming none. In–Zn and In–Ga–Zn oxides read 0.45 to 0.75, and no oxide of Hf or Zr could be checked. Other temperatures are nearly unchecked, and the cold values can be much lower still, as Si₃N₄'s was at 100 K.", "at_300_k_w_per_m_k": 0.636, "along_x_y_and_z_at_300_k_w_per_m_k": [0.648, 0.582, 0.678], "by_temperature_w_per_m_k": {"100 K": 0.373, "150 K": 0.483, "200 K": 0.553, "250 K": 0.602, "300 K": 0.636, "400 K": 0.68, "500 K": 0.705, "600 K": 0.721}}, "dielectric_response": {"method": "Perturbation theory in r²SCAN+rVV10 by our DFT code, on a shifted 2×2×2 mesh, with the ions' part from the harmonic modes at Γ. One soft mode can dominate that part in a cell.", "known_error": "These weren't themselves checked against measurements. In 356 oxide cells both constants were a median 2% above those of a method in VASP, whose static constant erred by about 25% against measured oxides. That one was 1.6 to 1.8 times too high for five of nine films with much La or Zr, and only 0.4 to 0.6 of the four highest measured constants, those of Nb₂O₅, SrTa₂O₆, LaLuO₃ and a bismuth borate.", "electronic_dielectric_constant": 3.78, "static_dielectric_constant": 12.6, "mean_born_charges_e": {"O": -1.96, "Si": 3.42, "Sn": 4.1, "W": 5.86}}, "run_times": ["r²SCAN+rVV10 relaxation, perturbation theory with a field and Allen–Feldman sums in our DFT code (102 atoms): 773 s on 16 vCPUs (AMD EPYC)."]}